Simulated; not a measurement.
{"formula": "K3Nb3Si2O13", "space_group": "P-62c", "property": "refractive index and optical absorption", "method": {"name": "r²SCAN by independent particles, moved to HSE06's gap, without excitons, local fields, phonons or spin–orbit coupling", "program": "dft", "known_error": "In our tests on 54 crystals with direct gaps over 1.2 eV, it missed the refractive index measured below the gap by 3% on average, while Abbe numbers were about a quarter too high, and absorption near the edge was often only half the measured."}, "notes": ["The onsets share the error of HSE06's gap. In our tests on 25 oxides of early transition metals to which it gave 2 to 4 eV, HSE06 missed the measured gap, mostly an edge of absorption, by 0.4 eV on average, and was usually too wide.", "The remaining notes are on the crystal's structure and ground state.", "A real form can lie above another if it is made at high pressure or temperature. DFT can also misrank two forms, as r²SCAN puts rutile above anatase, and hcp Co above bcc.", "The gap in r²SCAN is typically 20 to 30% too narrow, by our tests."], "values": {"refractive_index_at_long_wavelengths": 1.98, "electronic_permittivity": 3.92, "refractive_index_at_589_nm": 2.04, "refractive_index_at_589_nm_by_polarisation": {"across c": 1.99, "along c": 2.14}, "birefringence_at_long_wavelengths": 0.117, "birefringence_at_589_nm": 0.143, "abbe_number": 21, "onset_of_direct_absorption_at_1_per_μm_eV": 3.93, "onset_above_band_gap_eV": 0.22, "onset_of_direct_absorption_at_10_per_μm_eV": 4.65, "direct_absorption_at_589_nm_per_μm": 0, "efficiency_of_an_ideal_solar_cell_0.5_μm_thick_by_direct_absorption_percent": 0.2}, "structure": {"cell": {"a": 9.117, "c": 7.828}, "sites": [["K", "6h", 0.4143, 0.0284, 0.25], ["Nb", "6g", 0.7622, 0, 0], ["Si", "4f", "1/3", "2/3", 0.0427], ["O", "2c", "1/3", "2/3", 0.25], ["O", "6g", 0.1758, 0, 0], ["O", "6h", 0.0148, 0.7544, 0.25], ["O", "12i", 0.1809, 0.6937, 0.5221]], "relaxed_in": "r²SCAN", "starting_structure": "a measured one from the Crystallography Open Database"}, "ground_state": {"method": "r²SCAN", "program": "dft", "energy_above_hull_meV_per_atom": 7, "magnetic_order": "none"}, "notes_on_the_results": {"notes": ["Every transition is moved up by 0.95 eV, which makes the least direct gap 3.71 eV, as in HSE06. That is also its band gap.", "The transition across r²SCAN's least direct gap, at Γ, is forbidden or nearly so: its Kane energy 2|p|²/m is under 0.01 eV. The first transition at that point whose mean Kane energy is 1 eV or more lies 1.11 eV higher.", "Some polarisation reaches 1 per μm at 3.76 eV, and at 4.46 eV all of them do, a spread of 0.71 eV. By axis, it is first reached at 4.46 eV across c and 3.76 eV along c. In between, the strongest absorption falls back to 1.0 per μm, at 4.26 eV.", "Up to 11 eV, the mean ε₂, smoothed by 0.1 eV, has peaks of 6.1 at 5.5 eV and 7.5 at 6.2 eV.", "The remaining notes are on the crystal's structure and ground state.", "The crystal lies 7 meV per atom above another structure of this formula, one built by analogy with a form of K₃U₃Si₂O₁₃, in space group P31c."]}, "run_times": {"this_property": ["HSE06 single point with band energies (42 atoms, 3×3×3 k-mesh, bands at 4 k-points): 87 s on 16 vCPUs (AMD EPYC).", "r²SCAN single point with independent-particle optics (42 atoms, 36 k-points, 304 bands, k·p interpolation between the k-points): 3.3 min on 4 vCPUs (AMD EPYC).", "r²SCAN single point with independent-particle optics (42 atoms, 36 k-points, 1 k-point for the optics, 95 empty bands): 83 s on 4 vCPUs (AMD EPYC).", "Together these used 42 vCPU-minutes."]}}